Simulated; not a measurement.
{"formula": "BiAlO3", "space_group": "P2_1/c", "property": "orbital make-up of the electronic states", "method": {"name": "r²SCAN, with Löwdin's projections of the states", "program": "our DFT code", "known_error": "In our tests on 61 crystals, our DFT code and VASP agreed within 0.05 eV on a centre and 1 point on a share nine times in ten, but another choice of orbitals often changes a share by 10 to 60% of itself, and typically moves a centre by 0.1 eV, or by 0.3 for an early metal's d and 0.7 for a metal's p."}, "notes": ["Our DFT code projects the states on free atoms' orbitals, made orthogonal by Löwdin's method, and our own script averages over energy, so counts and shares are approximate.", "A shell's centre is the mean energy of the middle 80% of its filled states, over all its element's atoms, and its marks are the means around their 10% and 90% points. Its count includes its share of the bonds, so a formally empty shell has one too.", "What a shell has below the lowest energy that is counted, as in the 2s bands of N, O and F, is left out, so its count can be short.", "Energies are from the valence-band top, and states are counted down to −12 eV, or −17 for Bi 6s. A shell may have gaps between its marks, so its centre is a mean and needn't be a level. Weight in a distant band can pull a mark far out, and the centre too.", "The shares of the highest filled and the lowest empty state are means over any states that are degenerate with them. Those within 0.3 eV can differ, since a flatter band nearby can outweigh that state.", "The rest of the states lies in shells that aren't named, such as most elements' outer s, or in no orbital, as between the atoms.", "These states are calculated without spin–orbit coupling, which would split Bi 6p.", "The remaining notes are on the crystal's structure and ground state.", "With spin–orbit coupling a gap in r²SCAN is usually too narrow, so it needn't be nearer the real one than the gap without."], "caution": "The crystal's structure or ground state is in some doubt; see the notes after the results.", "structure": {"cell": {"a": 7.154, "b": 5.027, "c": 8.712, "beta": 117.71}, "sites": [["Bi", "4e", 0.2103, 0.2235, 0.1193], ["Al", "4e", 0.4057, 0.7399, 0.4871], ["O", "4e", 0.1531, 0.6453, 0.472], ["O", "4e", 0.3348, 0.0708, 0.382], ["O", "4e", 0.4769, 0.5474, 0.3478]], "relaxed_in": "r²SCAN", "starting_structure": "a calculated one from the Alexandria database"}, "values": {"filled_shells": {"Bi 6s": {"electrons_per_atom": 1.7, "centre_eV": -8.09, "lower_mark_eV": -9.8, "upper_mark_eV": -0.8}, "Bi 6p": {"electrons_per_atom": 1.4, "centre_eV": -3.57, "lower_mark_eV": -5.3, "upper_mark_eV": -1.2}, "Al 3p": {"electrons_per_atom": 0.7, "centre_eV": -3.91, "lower_mark_eV": -6.3, "upper_mark_eV": -1.9}, "O 2p": {"electrons_per_atom": 5.1, "centre_eV": -2.75, "lower_mark_eV": -5.5, "upper_mark_eV": -0.9}}, "shares_within_0.3_eV_of_the_valence_band_top_percent": {"O 2p": 77, "Bi 6s": 13, "Bi 6p": 7, "Al 3p": 1, "the rest": 2}, "shares_within_0.3_eV_of_the_conduction_band_bottom_percent": {"Bi 6p": 65, "O 2p": 13, "Al 3p": 3, "Bi 6s": 1, "the rest": 18}, "shares_of_the_highest_filled_state_percent": {"O 2p": 79, "Bi 6s": 13, "Bi 6p": 6, "the rest": 2}, "shares_of_the_lowest_empty_state_percent": {"Bi 6p": 65, "O 2p": 13, "Al 3p": 4, "the rest": 19}}, "ground_state": {"method": "r²SCAN", "program": "our DFT code", "energy_above_hull_meV_per_atom": 103, "magnetic_order": "none"}, "notes_on_the_results": {"notes": ["The remaining notes are on the crystal's structure and ground state.", "Another structure of this formula, one built by analogy with a form of BiGaO₃, in space group Pcca, lies 57 meV per atom below the crystal.", "Another structure of this formula, a measured one (COD 4002369) in space group R3c, lies 50 meV per atom below the crystal.", "Without spin–orbit coupling, a wide gap in r²SCAN of an oxide of Bi is typically within about 10% of the measured edge of absorption."]}, "run_times": {"this_property": ["Our DFT code, r²SCAN single point with density of states (20 atoms, 80 k-points, 792-point k-mesh for the density of states): 68 s on 16 vCPUs (Intel Xeon)."]}}